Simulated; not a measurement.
{"formula": "Sc3Si2", "space_group": "P4/mbm", "property": "relaxed structure and formation energy", "method": {"name": "r²SCAN", "program": "dft", "known_error": "On alloys and other crystals with few anions or none in our tests, it missed measured formation enthalpies by 0.05 eV per atom and volumes by 1.5% on average. Its competing phases and elements may have used one too. Put on one zero, their energies agreed within 0.13 meV per atom in nine of ten, but about one magnetic run in fifty ended in another state."}, "notes": ["A learned potential took the relaxation's first steps, and DFT finished it. No distortion of lower symmetry was looked for, except any that an order of spins or orbitals brings, so the crystal may be unstable against one.", "The hull is built from a list of measured and predicted phases of these elements, in the same method. Most of those were relaxed by a learned potential and then loosely by DFT, which in a few left the potential's cell as it was.", "In our tests the cohesive energies of 22 transition metals missed by 0.4 eV per atom on average, and a compound carries its elements' errors in proportion.", "The states at the Fermi level are averaged over about 0.1 eV.", "A label such as Sc1 counts that element's sites, in the structure's order.", "The formation energy is relative to hcp Sc (ferromagnetic in r²SCAN, unlike the real metal; the moments lower it by about 40 meV per atom) and diamond Si.", "Our list of phases has no other structure of this formula, so none was compared."], "caution": "Some of these results are doubtful; see the notes after them.", "structure": {"cell": {"a": 7.011, "c": 3.944}, "sites": [["Sc", "2a", 0, 0, 0], ["Sc", "4h", 0.1745, 0.6745, 0.5], ["Si", "4g", 0.3781, 0.8781, 0]], "relaxed_in": "r²SCAN", "before_relaxation": {"source": "a calculated one from the Open Quantum Materials Database", "space_group": "P4/mbm", "cell": {"a": 7.02, "c": 3.918}, "sites": [["Sc", "2a", 0, 0, 0], ["Sc", "4h", 0.174, 0.674, 0.5], ["Si", "4g", 0.3774, 0.8774, 0]]}}, "values": {"formation_energy_eV_per_atom": -0.768, "energy_above_hull_meV_per_atom": 54, "cohesive_energy_eV_per_atom": 5.05, "band_gap_eV": 0.0, "states_at_fermi_level_per_eV_per_atom": 0.75, "unenhanced_sommerfeld_coefficient_mJ_per_K2_per_mol_of_atoms": 1.77, "density_g_per_cm3": 3.27, "volume_Å3_per_atom": 19.38, "magnetic_order": "ferromagnetic", "kind_of_order_is_decided_in_this_method": false, "net_moment_μB_per_formula_unit": 0.6, "dimensions_of_bonding": 3, "is_polar": false, "nearest_neighbours_Å": {"Si–Si": 2.42, "Sc–Si": 2.79}, "neighbours": {"Sc1": "4 Si at 2.79 Å and 8 Sc at 3.25 Å [distorted cuboctahedron]", "Sc2": "6 Si (2 at 2.82 and 4 at 2.89 Å) and 9 Sc (4 at 3.25, 1 at 3.46 and 4 at 3.66 Å)", "Si": "1 Si at 2.42 Å and 8 Sc (2 at 2.79, 2 at 2.82 and 4 at 2.89 Å)"}, "lowest_mixture_of_other_formulas": [{"formula": "Sc5Si3", "space_group": "P6_3/mcm", "share_of_atoms": 0.8, "formation_energy_eV_per_atom": -0.81, "structure_is_from": "the Materials Project"}, {"formula": "ScSi", "space_group": "Cmcm", "share_of_atoms": 0.2, "formation_energy_eV_per_atom": -0.87, "structure_is_from": "the Materials Project"}], "energy_above_that_mixture_meV_per_atom": 54}, "notes_on_the_results": {"notes": ["The relaxed crystal is itself among the listed phases, one from OQMD.", "The magnetic order is undecided, since the lowest states are too close to rank with confidence. DFT often gives a metal weak moments that the real one lacks, so this one's may not be real."]}, "run_times": {"relaxation_and_ground_state": ["The learned potential PET-MAD, first guess at the structure, which DFT may not use (10 atoms): 12 s on 4 vCPUs (AMD EPYC).", "r²SCAN single point, 8 runs (10 atoms): from 7 s (160 k-points, light settings) to 14 s (448 k-points) on 4 vCPUs (AMD EPYC), summing to 83 s.", "r²SCAN single point, 6 runs (spin-polarised): from 12 s (10 atoms, 448 k-points) to 38 s (20 atoms, 80 k-points, light settings) on 16 vCPUs, summing to 2.0 min.", "r²SCAN relaxation (10 atoms, 192 k-points, spin-polarised, 5 steps): 9 s on 16 vCPUs (AMD EPYC).", "r²SCAN relaxation (10 atoms, 192 k-points, 3 steps): 15 s on 4 vCPUs (AMD EPYC).", "r²SCAN single point with band energies (10 atoms, 448 k-points, bands at 138 k-points, spin-polarised): 17 s on 16 vCPUs (AMD EPYC).", "Together these used 46 vCPU-minutes."]}}